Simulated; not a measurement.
{"formula": "Sr2AuGa2", "space_group": "C2/m", "property": "orbital make-up of the electronic states", "method": {"name": "r²SCAN, with Löwdin's projections of the states", "program": "our DFT code", "known_error": "In our tests on 61 crystals, our DFT code and VASP agreed within 0.05 eV on a centre and 1 point on a share nine times in ten, but another choice of orbitals often changes a share by 10 to 60% of itself, and typically moves a centre by 0.1 eV, or by 0.3 for an early metal's d and 0.7 for a metal's p."}, "notes": ["Our DFT code projects the states on free atoms' orbitals, made orthogonal by Löwdin's method, and our own script averages over energy, so counts and shares are approximate.", "A shell's centre is the mean energy of the middle 80% of its filled states, over all its element's atoms, and its marks are the means around their 10% and 90% points. Its count includes its share of the bonds, so a formally empty shell has one too.", "Energies are from the Fermi level, and states are counted down to −12 eV, or −17 for Ga 4s and Ga 4p. A shell may have gaps between its marks, so its centre is a mean and needn't be a level. Weight in a distant band can pull a mark far out, and the centre too.", "Densities of states are of both spins, and are converged to about 5%, except beside narrow peaks and in dips. Those at the Fermi level are averaged over about 0.1 eV, so beside a steep edge they take in its tail.", "The rest of the states lies in shells that aren't named, such as most elements' outer s, or in no orbital, as between the atoms. Most metals' empty p shells aren't projected on, so their neighbours' counts and shares take in part of that weight.", "The empty d shell of Sr is projected on for the shares, and not for the counts.", "The d shell of Sr is wide enough to take in part of the neighbours' states, so its weight at the Fermi level can be too high.", "These states are calculated without spin–orbit coupling, which would split Au 5d."], "structure": {"cell": {"a": 11.552, "b": 4.58, "c": 11.585, "beta": 115.65}, "sites": [["Sr", "4i", 0.0971, 0, 0.3883], ["Sr", "4i", 0.2928, 0, 0.8511], ["Au", "4i", 0.4296, 0, 0.1799], ["Ga", "4i", 0.044, 0, 0.921], ["Ga", "4i", 0.3948, 0, 0.3934]], "relaxed_in": "r²SCAN", "starting_structure": "a calculated one from the Alexandria database"}, "values": {"filled_shells": {"Au 5d": {"electrons_per_atom": 9.7, "centre_eV": -4.75, "lower_mark_eV": -5.4, "upper_mark_eV": -4.1}, "Ga 4s": {"electrons_per_atom": 1.5, "centre_eV": -6.03, "lower_mark_eV": -8.0, "upper_mark_eV": -2.2}, "Ga 4p": {"electrons_per_atom": 2.8, "centre_eV": -1.78, "lower_mark_eV": -5.3, "upper_mark_eV": -0.3}}, "states_at_the_fermi_level_per_eV_per_atom": 0.53, "mean_states_per_eV_per_atom_in_ranges_from_the_fermi_level": {"−1.5 to 0 eV": 0.56, "−0.3 to 0 eV": 0.6, "0 to 0.3 eV": 0.63, "0 to 1.5 eV": 0.52}, "shares_at_the_fermi_level_percent": {"Ga 4p": 55, "Sr 4d": 32, "Au 5d": 3, "Ga 4s": 2, "the rest": 7}, "states_at_the_fermi_level_per_eV_per_atom_of_its_element": {"Sr 4d": 0.43, "Au 5d": 0.081, "Ga 4s": 0.029, "Ga 4p": 0.74}}, "ground_state": {"method": "r²SCAN", "program": "our DFT code", "energy_above_hull_meV_per_atom": 82, "magnetic_order": "none"}, "notes_on_the_results": {"notes": ["Within 1.5 eV of the Fermi level the density of states, per eV and atom and averaged over about 0.1 eV, is highest (0.84) at −0.35 eV. It stays above half of that from −1.18 to +0.68 eV. Within 1.5 eV of the Fermi level it is lowest (0.34) at −1.35 eV."]}, "run_times": {"this_property": ["Our DFT code, r²SCAN single point with density of states, 2 runs (10 atoms, 9×9×9 k-mesh, 16×16×16 k-mesh for the density of states): 2.2 to 2.4 min each on 16 vCPUs (AMD EPYC).", "Of these, the runs added for the analysis of the shells (methods run: r²SCAN) used 38 vCPU-minutes.", "Of these, the runs added for the analysis of the Fermi level (methods run: r²SCAN) used 35 vCPU-minutes.", "A calculation may also rest on runs that weren't added for it."]}}